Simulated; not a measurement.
{"material": "amorphous SiO₂/largely crystalline HfO₂ with an oxide layer of 75% Lu and 25% Ti", "family": "dipole layers between amorphous silica and largely crystalline hafnia", "design": {"dopant": "Lu", "codopant": "Ti", "share": 25}, "added_cations_1e14_per_cm2": {"Lu": 5.44, "Ti": 1.81}, "method": "Learned potentials made this structure. NEP89 quenched the two films, and PET-MAD relaxed them, and then, with every mass set to 25 u, melted the middle of the stack at 5000 K, held it at 3200 K for 4.5 ps, cooled it to 1400 K in 9 ps and then to 100 K, and relaxed it. r²SCAN at 500 eV (PAW, Γ point, dipole correction) then relaxed it for up to 12 steps, towards 0.12 eV/Å. Atoms tagged 0 stayed where the potentials put them, and those tagged 2 moved as one body. The undoped stacks' and crystalline oxides' values were calculated beforehand in the DFT code, with the same PAW files. A threshold shift is the vacuum step of a blank, which is the same stack with a layer of HfO₂, less this stack's.", "check_against_measurements": "This method missed its check: for six elements, differences between mean shifts were 0.32 V off, where 0.25 was allowed and predicting no change gives 0.44. That supports a large change's direction, and not its size. The other quantities are unchecked. No measured shift was compared for Lu. Measured with Ti alone, in other stacks: about +0.25 V for 1 nm of its oxide (Maeng et al., Applied Physics Letters 96, 082905, 2010).", "limits": "There is no silicon channel, gate metal or fixed charge, and the layer was put at the interface by hand. The potentials have no explicit long-range electrostatics. PET-MAD's energies favour large dipoles more than r²SCAN's do, so it probably exaggerates differences between layers. The slab's free faces can set its gap. The melt's height is fixed by an assumed volume for each oxide, which the added thickness mostly repeats.", "note": "This is one small glass. Its step scatters from glass to glass by 0.6 to 1.2 V, depending on the layer, so only the mean of many is a prediction. A state's shares are as the DFT code divides it among the atoms, and another division would give other shares.", "zero_of_the_shifts": "The blank only adds HfO₂ to HfO₂, which should shift nothing, yet its vacuum step lies 0.26 ± 0.05 V from that of the stack with no layer, for an unknown cause. So the zero of these shifts is unsure by about that much, and those from the blank were mostly more negative than the measured ones. This layer's mean shift is negative from the blank and positive from the stack with no layer, so the calculation doesn't show which way it moves a threshold.", "threshold_shift_of_all_cells_V": {"mean": -0.221, "standard_error": 0.071, "cells": 128, "mean_from_the_stack_with_no_layer": 0.044}, "r2SCAN": {"vacuum_step_hafnia_less_silica_eV": -0.766, "slab_gap_eV": 3.675, "highest_filled_state_shares": {"O": 0.94, "Si": 0.0, "Hf": 0.05, "Ti": 0.0, "Lu": 0.02}, "lowest_empty_state_shares": {"O": 0.21, "Si": 0.01, "Hf": 0.02, "Ti": 0.71, "Lu": 0.04}, "threshold_shift_V": -0.923, "largest_force_left_eV_per_angstrom": 0.074, "dopants": {"Lu": {"effective_coordination_number": 5.1, "oxygen_bond_angstrom": 2.187, "share_of_its_oxygens_on_Si": 0.29, "share_of_its_oxygens_on_Hf": 0.57}, "Ti": {"effective_coordination_number": 3.87, "oxygen_bond_angstrom": 1.842, "share_of_its_oxygens_on_Si": 0.33, "share_of_its_oxygens_on_Hf": 0.56}}, "Si_O_Si_bridges": 45, "oxygens_on_one_Si": 6, "O_O_bonds": 0}, "structure_from_the_learned_potentials": {"cell_angstrom": [10.5, 10.5, 29.0], "elements": "O O O O O O O O O Si O O Si Si O Si Si Si O O O O O O O Si O O O O O Si O O O O O O O O O O Si Si Si O Si O O O Si O O O Si Si O O Si Si Si O Si O Si Si O O Si O Si Si O Hf O O O O O O O Hf Hf O O O Hf Hf O Hf O O O Hf Hf O Hf O O O Hf O O O O O O Hf O O O O Hf O O Hf O Hf Hf O O O O Hf O Hf O O O O O Hf O Hf Hf O Hf Hf O Hf O Hf O O O O O Ti O Lu Lu Lu O O O Lu O O Lu O O Ti Lu O O", "tags": "100100010010101110101101110110001101111000110010000000101110111110110000222121121221112121122211111112121211212221111122122112111222221221222122111111111111111111111", "positions_angstrom": [[2.726, 2.687, 10.241], [7.977, 2.748, 6.906], [0.426, 9.484, 7.488], [7.342, 8.118, 12.135], [2.584, 2.646, 5.778], [4.185, 0.449, 6.239], [9.515, 9.741, 5.301], [1.786, 5.583, 10.056], [2.039, 4.202, 7.804], [7.746, 1.691, 8.101], [1.022, 9.086, 11.697], [6.371, 1.012, 7.644], [2.514, 1.291, 9.475], [0.568, 9.525, 5.862], [0.913, 3.539, 15.452], [5.345, 5.146, 9.711], [1.988, 5.455, 11.682], [9.56, 9.828, 8.276], [9.613, 0.845, 11.44], [1.297, 8.131, 5.364], [8.325, 6.305, 10.175], [3.953, 0.618, 9.554], [8.597, 4.931, 5.664], [7.81, 9.287, 14.721], [7.78, 2.124, 9.683], [2.579, 8.526, 11.771], [0.085, 3.268, 6.276], [8.997, 4.355, 14.281], [7.498, 5.575, 12.538], [8.351, 9.051, 7.52], [9.152, 0.88, 8.106], [5.559, 10.349, 6.897], [5.079, 3.826, 10.629], [3.049, 4.25, 12.164], [2.138, 6.81, 7.54], [1.302, 0.562, 10.183], [9.745, 9.372, 9.803], [4.476, 1.669, 12.07], [10.069, 5.608, 16.193], [9.245, 4.48, 8.248], [2.243, 1.184, 7.93], [7.773, 6.522, 7.615], [7.264, 6.65, 11.393], [5.709, 0.519, 11.934], [9.147, 3.828, 6.74], [1.614, 5.299, 5.481], [3.856, 3.072, 11.342], [8.038, 7.598, 5.279], [1.598, 0.23, 5.528], [6.657, 4.666, 8.875], [1.607, 3.85, 6.286], [4.051, 5.562, 8.798], [10.165, 6.702, 6.644], [6.602, 9.758, 5.758], [8.339, 1.87, 11.205], [1.216, 6.734, 6.205], [3.265, 9.103, 13.105], [5.787, 6.409, 10.67], [4.569, 9.644, 9.62], [2.69, 1.112, 6.361], [7.79, 4.122, 13.183], [2.733, 6.892, 12.114], [0.142, 10.204, 10.869], [3.414, 8.717, 10.344], [6.763, 8.682, 13.585], [8.066, 5.465, 8.796], [7.119, 1.211, 12.003], [8.524, 3.269, 11.97], [8.619, 6.443, 6.242], [5.19, 9.317, 8.129], [2.451, 5.576, 8.552], [8.099, 9.102, 5.908], [5.539, 3.898, 21.904], [4.07, 7.399, 23.291], [2.774, 2.152, 23.666], [3.848, 8.661, 16.008], [5.216, 9.148, 23.717], [1.9, 0.144, 15.346], [1.548, 5.879, 20.138], [8.069, 3.9, 21.714], [9.59, 9.784, 19.387], [6.656, 5.648, 22.195], [1.405, 2.152, 22.192], [9.139, 1.925, 19.643], [8.303, 3.902, 17.682], [5.762, 10.065, 13.276], [1.406, 9.15, 22.189], [8.854, 3.919, 19.53], [10.467, 2.148, 23.718], [0.056, 8.005, 19.028], [8.985, 6.767, 18.821], [2.775, 9.153, 23.664], [2.773, 5.655, 23.665], [4.069, 0.398, 23.294], [5.413, 3.862, 19.264], [7.932, 0.262, 17.556], [2.177, 3.929, 19.554], [2.476, 3.558, 17.598], [6.44, 3.64, 13.884], [5.606, 3.742, 17.408], [5.184, 9.105, 17.591], [2.82, 7.4, 21.707], [7.003, 8.062, 17.419], [5.214, 5.648, 23.717], [3.856, 5.21, 19.434], [8.024, 5.651, 23.671], [6.708, 2.35, 20.053], [1.923, 1.981, 16.305], [0.289, 3.901, 21.905], [5.117, 7.313, 18.806], [0.29, 7.401, 21.904], [10.468, 9.15, 23.717], [9.32, 7.4, 23.297], [3.605, 9.152, 18.88], [5.406, 0.322, 18.782], [3.149, 7.212, 19.559], [10.436, 1.764, 17.103], [9.415, 3.374, 16.127], [4.068, 3.898, 23.295], [8.07, 0.4, 21.712], [6.849, 5.341, 19.989], [8.026, 2.152, 23.672], [8.071, 7.399, 21.713], [3.458, 0.589, 19.583], [3.946, 2.53, 19.663], [6.657, 2.15, 22.197], [0.187, 4.102, 19.004], [1.498, 8.943, 20.1], [3.704, 5.331, 15.414], [2.819, 0.401, 21.708], [5.541, 0.4, 21.905], [9.322, 0.399, 23.295], [0.291, 0.4, 21.901], [1.405, 5.652, 22.191], [0.185, 0.909, 18.908], [5.216, 2.149, 23.721], [6.657, 9.15, 22.194], [7.491, 0.509, 19.48], [5.543, 7.399, 21.904], [9.319, 3.9, 23.298], [8.025, 9.153, 23.67], [7.086, 7.29, 19.339], [2.817, 3.9, 21.71], [10.467, 5.65, 23.719], [2.158, 0.695, 18.031], [5.722, 9.947, 10.716], [8.157, 1.932, 15.375], [10.38, 5.864, 14.252], [6.894, 9.136, 20.105], [1.663, 8.72, 16.201], [1.817, 5.322, 16.522], [5.027, 3.705, 15.45], [5.679, 0.08, 16.04], [3.694, 2.082, 15.28], [10.26, 8.612, 17.116], [3.951, 0.03, 14.671], [1.482, 1.971, 20.116], [5.818, 7.568, 14.214], [3.777, 7.093, 14.295], [9.314, 7.177, 14.209], [0.665, 5.4, 12.565], [7.48, 0.351, 15.847], [8.732, 7.439, 16.284], [1.851, 7.195, 17.926], [1.547, 6.952, 14.952]]}, "structure_after_r2SCAN": {"cell_angstrom": [10.5, 10.5, 29.0], "elements": "O O O O O O O O O Si O O Si Si O Si Si Si O O O O O O O Si O O O O O Si O O O O O O O O O O Si Si Si O Si O O O Si O O O Si Si O O Si Si Si O Si O Si Si O O Si O Si Si O Hf O O O O O O O Hf Hf O O O Hf Hf O Hf O O O Hf Hf O Hf O O O Hf O O O O O O Hf O O O O Hf O O Hf O Hf Hf O O O O Hf O Hf O O O O O Hf O Hf Hf O Hf Hf O Hf O Hf O O O O O Ti O Lu Lu Lu O O O Lu O O Lu O O Ti Lu O O", "tags": "100100010010101110101101110110001101111000110010000000101110111110110000222121121221112121122211111112121211212221111122122112111222221221222122111111111111111111111", "positions_angstrom": [[2.739, 2.674, 10.221], [7.977, 2.748, 6.906], [0.426, 9.484, 7.488], [7.342, 8.121, 12.061], [2.584, 2.646, 5.778], [4.185, 0.449, 6.239], [9.515, 9.741, 5.301], [1.744, 5.546, 10.018], [2.039, 4.202, 7.804], [7.746, 1.691, 8.101], [0.993, 9.034, 11.651], [6.371, 1.012, 7.644], [2.505, 1.275, 9.477], [0.568, 9.525, 5.862], [0.788, 3.409, 15.255], [5.342, 5.149, 9.701], [1.933, 5.388, 11.637], [9.56, 9.828, 8.276], [9.621, 0.842, 11.431], [1.297, 8.131, 5.364], [8.336, 6.309, 10.159], [3.93, 0.577, 9.56], [8.597, 4.931, 5.664], [7.762, 9.178, 14.647], [7.754, 2.11, 9.671], [2.541, 8.461, 11.678], [0.085, 3.268, 6.276], [8.831, 4.305, 14.208], [7.408, 5.551, 12.464], [8.351, 9.051, 7.52], [9.152, 0.88, 8.106], [5.559, 10.349, 6.897], [5.073, 3.834, 10.618], [3.028, 4.227, 12.142], [2.138, 6.81, 7.54], [1.292, 0.542, 10.175], [9.722, 9.366, 9.796], [4.486, 1.646, 12.025], [9.998, 5.514, 16.046], [9.245, 4.48, 8.248], [2.243, 1.184, 7.93], [7.773, 6.522, 7.615], [7.243, 6.656, 11.343], [5.699, 0.484, 11.895], [9.147, 3.828, 6.74], [1.614, 5.299, 5.481], [3.862, 3.06, 11.328], [8.038, 7.598, 5.279], [1.598, 0.23, 5.528], [6.657, 4.666, 8.875], [1.607, 3.85, 6.286], [4.051, 5.562, 8.798], [10.165, 6.702, 6.644], [6.602, 9.758, 5.758], [8.327, 1.835, 11.181], [1.216, 6.734, 6.205], [3.278, 9.041, 12.967], [5.772, 6.444, 10.609], [4.538, 9.602, 9.604], [2.69, 1.112, 6.361], [7.671, 4.082, 13.076], [2.663, 6.834, 12.044], [0.13, 10.186, 10.861], [3.363, 8.647, 10.248], [6.714, 8.627, 13.502], [8.066, 5.465, 8.796], [7.13, 1.128, 11.965], [8.469, 3.256, 11.897], [8.619, 6.443, 6.242], [5.19, 9.317, 8.129], [2.451, 5.576, 8.552], [8.099, 9.102, 5.908], [5.371, 3.655, 21.696], [3.901, 7.155, 23.084], [2.606, 1.908, 23.459], [3.725, 8.533, 15.842], [5.048, 8.905, 23.509], [1.776, 0.011, 15.114], [1.362, 5.655, 19.923], [7.901, 3.656, 21.506], [9.46, 9.552, 19.229], [6.488, 5.405, 21.987], [1.237, 1.908, 21.984], [8.964, 1.702, 19.434], [8.136, 3.765, 17.496], [5.743, 10.025, 13.231], [1.238, 8.907, 21.982], [8.671, 3.69, 19.344], [10.299, 1.905, 23.51], [-0.081, 7.78, 18.835], [8.816, 6.6, 18.586], [2.606, 8.91, 23.456], [2.605, 5.411, 23.458], [3.901, 0.155, 23.086], [5.231, 3.635, 19.091], [7.866, 0.118, 17.408], [1.994, 3.69, 19.348], [2.321, 3.373, 17.401], [6.289, 3.561, 13.676], [5.462, 3.524, 17.242], [5.051, 8.911, 17.429], [2.651, 7.157, 21.499], [6.85, 7.891, 17.232], [5.046, 5.404, 23.509], [3.682, 4.984, 19.254], [7.856, 5.408, 23.463], [6.543, 2.135, 19.858], [1.754, 1.826, 16.092], [0.121, 3.657, 21.697], [4.96, 7.074, 18.585], [0.122, 7.157, 21.696], [10.3, 8.907, 23.509], [9.152, 7.156, 23.089], [3.48, 8.935, 18.722], [5.252, 0.127, 18.6], [2.998, 6.985, 19.366], [10.278, 1.61, 16.867], [9.289, 3.258, 15.978], [3.9, 3.654, 23.087], [7.901, 0.156, 21.505], [6.688, 5.108, 19.791], [7.857, 1.908, 23.464], [7.903, 7.155, 21.505], [3.251, 0.367, 19.378], [3.759, 2.297, 19.445], [6.488, 1.907, 21.989], [0.005, 3.85, 18.811], [1.366, 8.684, 19.907], [3.634, 5.23, 15.281], [2.651, 0.157, 21.5], [5.373, 0.157, 21.697], [9.154, 0.155, 23.088], [0.122, 0.156, 21.693], [1.236, 5.408, 21.983], [-0.022, 0.691, 18.652], [5.048, 1.906, 23.514], [6.489, 8.906, 21.986], [7.309, 0.29, 19.307], [5.375, 7.156, 21.696], [9.151, 3.656, 23.091], [7.857, 8.909, 23.462], [6.918, 7.058, 19.136], [2.648, 3.657, 21.503], [10.298, 5.407, 23.512], [1.969, 0.444, 17.79], [5.689, 9.891, 10.697], [8.001, 1.848, 15.213], [10.291, 5.787, 14.131], [6.714, 8.9, 19.898], [1.537, 8.615, 16.033], [1.734, 5.178, 16.339], [4.905, 3.565, 15.283], [5.576, -0.055, 15.929], [3.551, 1.972, 15.102], [10.143, 8.48, 16.946], [3.873, -0.066, 14.552], [1.305, 1.708, 19.89], [5.759, 7.494, 14.073], [3.714, 6.998, 14.182], [9.23, 7.102, 14.054], [0.586, 5.279, 12.46], [7.367, 0.258, 15.718], [8.603, 7.325, 16.129], [1.728, 7.005, 17.725], [1.47, 6.839, 14.781]]}, "run_times": ["melt and quench of 2 cells with the learned potential PET-MAD, 64 runs (165 atoms): 2,186 to 5,502 s each on 4 vCPUs (AMD EPYC, Intel Xeon).", "r²SCAN relaxation, 128 runs (165 atoms): 105 to 862 s each on 16 vCPUs (AMD EPYC, Intel Xeon).", "HSE06 single point, 4 runs (165 atoms): 472 to 562 s each on 16 vCPUs (AMD EPYC)."]}